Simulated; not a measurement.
{"material": "PtCoO₂ on ZnS(110)", "family": "metallic compounds on III–V and II–VI semiconductors", "design": {"semiconductor": "ZnS", "face": "(110)", "contact": "PtCoO2"}, "name": "PtCoO₂ on ZnS(110)", "semiconductor": "ZnS", "semiconductor_face": "(110)", "contact": "PtCoO2", "contact_structure": "delafossite", "contact_space_group": "R-3m", "spin": "none, so any magnetic order is left out", "terminating_element": null, "segregated_element": null, "method": "Periodic cells of alternating semiconductor and contact, each with two interfaces and its own orientation of the contact, which takes the strain. The learned potential PET-MAD chose each cell's endings and arrangement. Our DFT code then relaxed all but the semiconductor's middle in r²SCAN (PAW, 480 eV). A barrier joins r²SCAN's Fermi level to the bulk's HSE06 band edges through the electrostatic potential in that middle, with spin–orbit coupling in the valence edge. It and the interface energy are means of the cell's two interfaces. The interface energy is against the bulk semiconductor and the strained contact, whose strain energy is the learned potential's, at the chemical potentials given, which are in the middle of any range that is left free, and against the pure element for any added atoms. That with no reservoir has each cell at the potentials that favour it least, of those that the two crystals allow. A relaxation has settled once its forces are under 0.12 eV/Å and the next step promises under 0.03 eV, or once they are under 0.35 eV/Å and two steps have gained under 0.03 eV.", "check_against_measurements": {"summary": "This method failed its comparison with measurements on such contacts. Against 47 published barriers of cleanly laid contacts on III–V crystals, nearly all pure metals and two on an antimony-covered face, it was 0.30 eV off (root mean square), and 0.19 eV too low on average. The difference between two contacts on one crystal was 0.22 eV off, which is worse than the 0.17 eV of predicting none, though the difference between two semiconductors under one metal did beat that. These compounds, the ordered alloys and interface energies are unchecked. So these values are this method's, and aren't known to be a real contact's.", "properties": {}}, "notes": ["every interface is clean and at 0 K; the search lets the outer 3 to 4 Å of each crystal mix, which for a reactive metal can take up most or all of the contact, as that may be only 11 Å thick", "the search is short and can miss the lowest arrangement, and the barriers have no image lowering or band bending", "the k-mesh is shifted to leave out the zone's centre, so states at a band's very edge aren't sampled; a negative barrier means that the Fermi level lies in the band, and its size is rough", "VASP supplied the band edges' small steps from the k-mesh to the true extrema, and the spin–orbit shift", "the comparison with measurements above has no II–VI crystal; in a separate one, electron barriers on ZnS, ZnTe and CdTe were nearly 0.4 eV too low"], "caution": "Some of these results are doubtful; see the notes after them.", "electron_barrier_eV": 2.17, "hole_barrier_eV": 1.19, "hse06_band_gap_eV": 3.36, "interface_energy_J_per_m2": -0.71, "interface_energy_with_no_reservoir_J_per_m2": 1.75, "values_are": "means over the cells", "cells_without_a_result": 0, "barrier_standard_error_eV": 0.74, "barrier_standard_error_is": "from the difference between a cell's two interfaces", "chemical_potentials_against_the_elements_eV": {"Zn": -0.98, "S": -0.98, "Pt": -1.44, "Co": -1.44, "O": -0.72}, "cells": [{"contact_face": "(0001)", "contact_strains_percent": [3.9, -4.5], "area_angstrom2": 82.1, "formula": "Co36O74Pt24S45Zn50", "electron_barrier_eV": 2.17, "hole_barrier_eV": 1.19, "interface_energy_J_per_m2": -0.71, "rough_electron_barriers_at_the_semiconductors_upper_and_lower_faces_from_the_field_in_its_middle_eV": [1.43, 2.91], "depth_of_the_deepest_atom_whose_bonding_differs_from_the_bulks_angstrom": 3.7, "k_mesh": [6, 2, 1], "largest_force_eV_per_angstrom": 0.078, "relaxation_settled": true, "thickest_mixed_layer_angstrom": 1.1, "contact_atoms": 134, "contact_atoms_over_3.6_angstrom_from_the_semiconductors": 89, "structure_from_the_learned_potential": {"lattice_angstrom": [[0.0, 5.388, 0.0], [-15.24, 0.0, 0.0], [-4.067, 1.954, 39.479]], "species": ["O", "O", "O", "O", "O", "O", "O", "O", "O", "O", "O", "O", "Co", "Co", "Co", "Co", "Co", "Co", "Co", "Co", "Co", "Co", "Co", "Co", "O", "O", "O", "O", "O", "O", "O", "O", "O", "O", "O", "O", "Zn", "Zn", "S", "Zn", "Zn", "O", "S", "S", "S", "Zn", "S", "Zn", "Zn", "Zn", "Zn", "Zn", "Zn", "S", "S", "S", "S", "S", "S", "S", "S", "Zn", "Zn", "Zn", "Zn", "S", "S", "S", "S", "Zn", "Zn", "Zn", "Zn", "S", "S", "S", "S", "Zn", "Zn", "Zn", "Zn", "S", "S", "S", "S", "Zn", "Zn", "Zn", "Zn", "S", "S", "S", "S", "Zn", "Zn", "Zn", "Zn", "S", "S", "S", "S", "Zn", "Zn", "Zn", "Zn", "S", "S", "S", "S", "Zn", "Zn", "Zn", "Zn", "S", "S", "S", "S", "Zn", "Zn", "Zn", "Zn", "Zn", "Zn", "Zn", "Zn", "S", "S", "S", "S", "O", "Zn", "Zn", "Zn", "O", "O", "O", "O", "O", "O", "O", "O", "O", "O", "O", "O", "Co", "Co", "Co", "Co", "Co", "Co", "Co", "Co", "Co", "Co", "Co", "Co", "O", "O", "O", "O", "O", "O", "O", "O", "O", "O", "O", "O", "Pt", "Pt", "Pt", "Pt", "Pt", "Pt", "Pt", "Pt", "Pt", "Pt", "Pt", "Pt", "O", "O", "O", "O", "O", "O", "O", "O", "O", "O", "O", "O", "Co", "Co", "Co", "Co", "Co", "Co", "Co", "Co", "Co", "Co", "Co", "Co", "O", "O", "O", "O", "O", "O", "O", "O", "O", "O", "O", "O", "Pt", "Pt", "Pt", "Pt", "Pt", "Pt", "Pt", "Pt", "Pt", "Pt", "Pt", "Pt"], "cartesian_positions_angstrom": [[-4.152, 1.585, -14.799], [-11.805, 2.924, -14.778], [-6.711, 2.944, -14.815], [-6.718, 0.22, -14.803], [-14.35, 1.563, -14.75], [-9.238, 1.573, -14.785], [-1.639, 0.228, -14.742], [-9.268, 4.279, -14.773], [-4.192, 4.278, -14.769], [-1.63, 2.945, -14.739], [-11.829, 0.227, -14.741], [-14.365, 4.295, -14.726], [-5.811, 1.571, -13.892], [-13.479, 2.925, -13.817], [-8.366, 2.912, -13.846], [-5.796, 4.29, -13.819], [-10.91, 1.568, -13.803], [-0.767, 1.589, -13.768], [-10.922, 4.276, -13.782], [-8.403, 0.248, -13.802], [-3.261, 2.93, -13.771], [-3.279, 0.239, -13.77], [-13.468, 0.236, -13.739], [-0.776, 4.276, -13.721], [-2.418, 1.584, -12.861], [-9.996, 2.902, -12.874], [-10.036, 0.239, -12.858], [-4.968, 0.264, -12.861], [-4.965, 2.917, -12.854], [-2.432, 4.279, -12.828], [-12.605, 4.237, -12.828], [-12.544, 1.617, -12.825], [-7.441, 1.59, -12.847], [-15.113, 2.91, -12.795], [-7.494, 4.279, -12.802], [-15.14, 0.264, -12.723], [-5.963, 2.117, -11.403], [-12.566, 2.891, -11.237], [-7.504, 3.987, -11.128], [-0.105, 0.971, -10.896], [-9.637, 3.049, -10.954], [-11.208, 3.928, -10.505], [-1.975, 1.664, -9.826], [-13.406, 1.446, -9.674], [-9.564, 1.346, -9.423], [-11.547, 5.423, -9.458], [-5.61, 1.251, -9.409], [-7.637, 0.173, -9.3], [-3.482, 0.204, -9.192], [-1.688, 2.651, -7.729], [-13.458, 2.754, -7.643], [-9.648, 2.727, -7.55], [-5.68, 2.761, -7.588], [0.003, 4.158, -7.773], [-7.642, 4.005, -7.605], [-3.724, 4.002, -7.617], [-11.509, 4.075, -7.502], [-13.379, 1.372, -5.727], [-9.533, 1.339, -5.682], [-5.697, 1.345, -5.727], [-1.877, 1.361, -5.749], [-11.489, 0.042, -5.667], [-7.621, 0.02, -5.695], [-3.757, 0.01, -5.712], [0.0, -0.071, -5.799], [-11.43, 4.041, -3.81], [-7.62, 4.041, -3.81], [-3.81, 4.041, -3.81], [0.0, 4.041, -3.81], [-9.525, 2.694, -3.81], [-5.715, 2.694, -3.81], [-1.905, 2.694, -3.81], [-13.335, 2.694, -3.81], [-9.525, 1.347, -1.905], [-5.715, 1.347, -1.905], [-1.905, 1.347, -1.905], [-13.335, 1.347, -1.905], [-7.62, 0.0, -1.905], [-3.81, 0.0, -1.905], [0.0, 0.0, -1.905], [-11.43, 0.0, -1.905], [-7.62, 4.041, 0.0], [-3.81, 4.041, 0.0], [0.0, 4.041, 0.0], [-11.43, 4.041, 0.0], [-5.715, 2.694, 0.0], [-1.905, 2.694, 0.0], [-13.335, 2.694, 0.0], [-9.525, 2.694, 0.0], [-5.715, 1.347, 1.905], [-1.905, 1.347, 1.905], [-13.335, 1.347, 1.905], [-9.525, 1.347, 1.905], [-3.81, 0.0, 1.905], [0.0, 0.0, 1.905], [-11.43, 0.0, 1.905], [-7.62, 0.0, 1.905], [-3.81, 4.041, 3.81], [0.0, 4.041, 3.81], [-11.43, 4.041, 3.81], [-7.62, 4.041, 3.81], [-1.905, 2.694, 3.81], [-13.335, 2.694, 3.81], [-9.525, 2.694, 3.81], [-5.715, 2.694, 3.81], [-1.892, 1.361, 5.736], [-13.346, 1.342, 5.752], [-9.509, 1.35, 5.747], [-5.737, 1.366, 5.736], [-0.022, -0.018, 5.711], [-11.413, 0.015, 5.674], [-7.607, -0.025, 5.718], [-3.823, 0.033, 5.657], [-3.826, 4.079, 7.509], [-11.409, 3.996, 7.586], [-7.608, 4.036, 7.68], [-0.031, 4.04, 7.709], [-13.354, 2.737, 7.608], [-2.01, 2.687, 7.659], [-5.653, 2.676, 7.688], [-9.479, 2.644, 7.703], [-11.277, 0.264, 9.086], [-7.71, 0.315, 9.251], [-0.029, 0.278, 9.326], [-3.887, 5.293, 9.56], [-13.257, 1.352, 9.543], [-1.984, 1.327, 9.579], [-5.742, 1.342, 9.605], [-9.558, 1.49, 9.711], [-3.939, 3.681, 10.478], [-2.536, 2.737, 11.335], [-5.458, 2.95, 11.329], [-12.684, 2.186, 11.56], [-11.813, 3.485, 12.75], [-6.611, 3.521, 12.793], [-11.794, 0.869, 12.784], [-4.12, 2.202, 12.842], [-14.273, 2.198, 12.811], [-1.634, 3.526, 12.832], [-9.203, 4.88, 12.807], [-1.635, 0.88, 12.842], [-14.315, 4.896, 12.84], [-9.219, 2.18, 12.838], [-6.657, 0.85, 12.862], [-4.139, 4.896, 12.921], [-10.864, 4.876, 13.721], [-8.363, 3.53, 13.737], [-8.346, 0.832, 13.752], [-0.724, 4.907, 13.772], [-0.739, 2.194, 13.8], [-10.87, 2.182, 13.773], [-3.262, 0.844, 13.833], [-5.794, 4.893, 13.813], [-13.439, 0.831, 13.806], [-13.446, 3.557, 13.804], [-5.819, 2.174, 13.852], [-3.28, 3.56, 13.863], [-9.99, 3.544, 14.717], [-10.013, 0.82, 14.728], [-15.091, 0.845, 14.766], [-7.464, 4.868, 14.756], [-7.469, 2.188, 14.765], [-15.083, 3.556, 14.769], [-12.524, 4.882, 14.752], [-2.356, 2.2, 14.804], [-2.371, 4.9, 14.8], [-12.54, 2.194, 14.77], [-4.929, 0.842, 14.818], [-4.922, 3.535, 14.82], [-7.465, 2.183, 16.756], [-7.464, 4.876, 16.748], [-9.992, 3.533, 16.725], [-12.549, 2.188, 16.752], [-10.016, 0.832, 16.73], [-12.54, 4.881, 16.743], [-15.082, 3.542, 16.763], [-2.372, 2.193, 16.792], [-15.095, 0.844, 16.764], [-2.385, 4.89, 16.789], [-4.916, 3.535, 16.798], [-4.931, 0.839, 16.799], [-7.46, 2.186, 18.768], [-7.459, 4.884, 18.765], [-10.004, 3.534, 18.736], [-12.556, 2.187, 18.759], [-10.01, 0.842, 18.741], [-12.553, 4.884, 18.753], [-15.092, 3.535, 18.774], [-2.393, 2.189, 18.799], [-15.095, 0.844, 18.774], [-2.392, 4.885, 18.797], [-4.922, 3.536, 18.803], [-4.926, 0.842, 18.804], [-6.584, 0.841, 19.752], [-6.583, 3.535, 19.747], [-9.123, 2.187, 19.717], [-11.663, 0.841, 19.718], [-9.121, 4.882, 19.716], [-11.662, 3.535, 19.713], [-14.203, 2.189, 19.739], [-1.503, 0.842, 19.761], [-14.203, 4.883, 19.734], [-1.502, 3.536, 19.757], [-4.043, 2.188, 19.772], [-4.042, 4.883, 19.771], [-5.704, 4.882, 20.731], [-5.706, 2.19, 20.73], [-8.249, 0.842, 20.701], [-10.774, 4.88, 20.674], [-8.243, 3.535, 20.689], [-10.776, 2.191, 20.679], [-13.313, 0.841, 20.701], [-0.608, 4.882, 20.713], [-13.308, 3.538, 20.697], [-0.612, 2.19, 20.725], [-3.156, 0.841, 20.741], [-3.152, 3.538, 20.734], [-8.225, 3.536, 22.698], [-8.265, 0.842, 22.712], [-10.778, 4.885, 22.678], [-13.3, 3.53, 22.696], [-10.782, 2.183, 22.685], [-13.332, 0.841, 22.706], [-0.616, 4.879, 22.72], [-3.158, 3.531, 22.741], [-0.638, 2.183, 22.736], [-3.177, 0.845, 22.753], [-5.703, 4.887, 22.739], [-5.71, 2.186, 22.74]]}, "structure_relaxed_in_r2scan": {"lattice_angstrom": [[0.0, 5.388, 0.0], [-15.24, 0.0, 0.0], [-4.087, 1.956, 39.508]], "species": ["O", "O", "O", "O", "O", "O", "O", "O", "O", "O", "O", "O", "Co", "Co", "Co", "Co", "Co", "Co", "Co", "Co", "Co", "Co", "Co", "Co", "O", "O", "O", "O", "O", "O", "O", "O", "O", "O", "O", "O", "Zn", "Zn", "S", "Zn", "Zn", "O", "S", "S", "S", "Zn", "S", "Zn", "Zn", "Zn", "Zn", "Zn", "Zn", "S", "S", "S", "S", "S", "S", "S", "S", "Zn", "Zn", "Zn", "Zn", "S", "S", "S", "S", "Zn", "Zn", "Zn", "Zn", "S", "S", "S", "S", "Zn", "Zn", "Zn", "Zn", "S", "S", "S", "S", "Zn", "Zn", "Zn", "Zn", "S", "S", "S", "S", "Zn", "Zn", "Zn", "Zn", "S", "S", "S", "S", "Zn", "Zn", "Zn", "Zn", "S", "S", "S", "S", "Zn", "Zn", "Zn", "Zn", "S", "S", "S", "S", "Zn", "Zn", "Zn", "Zn", "Zn", "Zn", "Zn", "Zn", "S", "S", "S", "S", "O", "Zn", "Zn", "Zn", "O", "O", "O", "O", "O", "O", "O", "O", "O", "O", "O", "O", "Co", "Co", "Co", "Co", "Co", "Co", "Co", "Co", "Co", "Co", "Co", "Co", "O", "O", "O", "O", "O", "O", "O", "O", "O", "O", "O", "O", "Pt", "Pt", "Pt", "Pt", "Pt", "Pt", "Pt", "Pt", "Pt", "Pt", "Pt", "Pt", "O", "O", "O", "O", "O", "O", "O", "O", "O", "O", "O", "O", "Co", "Co", "Co", "Co", "Co", "Co", "Co", "Co", "Co", "Co", "Co", "Co", "O", "O", "O", "O", "O", "O", "O", "O", "O", "O", "O", "O", "Pt", "Pt", "Pt", "Pt", "Pt", "Pt", "Pt", "Pt", "Pt", "Pt", "Pt", "Pt"], "cartesian_positions_angstrom": [[-4.152, 1.581, -14.81], [-11.807, 2.927, -14.788], [-6.71, 2.943, -14.825], [-6.712, 0.216, -14.816], [-14.351, 1.562, -14.762], [-9.238, 1.574, -14.812], [-1.632, 0.221, -14.758], [-9.263, 4.279, -14.796], [-4.179, 4.27, -14.791], [-1.626, 2.938, -14.76], [-11.83, 0.225, -14.761], [-14.361, 4.291, -14.741], [-5.811, 1.567, -13.892], [-13.476, 2.923, -13.824], [-8.366, 2.912, -13.86], [-5.79, 4.287, -13.831], [-10.911, 1.567, -13.816], [-0.766, 1.584, -13.778], [-10.918, 4.278, -13.793], [-8.404, 0.251, -13.815], [-3.258, 2.926, -13.78], [-3.281, 0.231, -13.781], [-13.468, 0.233, -13.747], [-0.776, 4.266, -13.728], [-2.416, 1.579, -12.87], [-9.988, 2.906, -12.878], [-10.028, 0.238, -12.863], [-4.971, 0.256, -12.862], [-4.97, 2.913, -12.852], [-2.43, 4.271, -12.831], [-12.607, 4.236, -12.83], [-12.545, 1.616, -12.823], [-7.441, 1.592, -12.858], [-15.115, 2.898, -12.792], [-7.489, 4.279, -12.814], [-15.14, 0.26, -12.73], [-5.974, 2.153, -11.377], [-12.567, 2.887, -11.223], [-7.503, 3.992, -11.123], [-0.111, 1.015, -10.927], [-9.63, 3.063, -10.942], [-11.208, 3.945, -10.522], [-1.982, 1.668, -9.822], [-13.42, 1.437, -9.664], [-9.57, 1.351, -9.409], [-11.549, 5.421, -9.448], [-5.611, 1.252, -9.389], [-7.643, 0.179, -9.293], [-3.493, 0.202, -9.191], [-1.69, 2.655, -7.725], [-13.464, 2.746, -7.644], [-9.648, 2.729, -7.541], [-5.679, 2.764, -7.578], [0.0, 4.159, -7.769], [-7.641, 4.005, -7.601], [-3.723, 4.004, -7.609], [-11.512, 4.066, -7.496], [-13.379, 1.371, -5.72], [-9.531, 1.337, -5.676], [-5.696, 1.345, -5.716], [-1.881, 1.364, -5.744], [-11.492, 0.045, -5.671], [-7.621, 0.02, -5.703], [-3.753, 0.012, -5.713], [-0.001, -0.069, -5.803], [-11.43, 4.041, -3.81], [-7.62, 4.041, -3.81], [-3.81, 4.041, -3.81], [0.0, 4.041, -3.81], [-9.525, 2.694, -3.81], [-5.715, 2.694, -3.81], [-1.905, 2.694, -3.81], [-13.335, 2.694, -3.81], [-9.525, 1.347, -1.905], [-5.715, 1.347, -1.905], [-1.905, 1.347, -1.905], [-13.335, 1.347, -1.905], [-7.62, 0.0, -1.905], [-3.81, 0.0, -1.905], [0.0, 0.0, -1.905], [-11.43, 0.0, -1.905], [-7.62, 4.041, 0.0], [-3.81, 4.041, 0.0], [0.0, 4.041, 0.0], [-11.43, 4.041, 0.0], [-5.715, 2.694, 0.0], [-1.905, 2.694, 0.0], [-13.335, 2.694, 0.0], [-9.525, 2.694, 0.0], [-5.715, 1.347, 1.905], [-1.905, 1.347, 1.905], [-13.335, 1.347, 1.905], [-9.525, 1.347, 1.905], [-3.81, 0.0, 1.905], [0.0, 0.0, 1.905], [-11.43, 0.0, 1.905], [-7.62, 0.0, 1.905], [-3.81, 4.041, 3.81], [0.0, 4.041, 3.81], [-11.43, 4.041, 3.81], [-7.62, 4.041, 3.81], [-1.905, 2.694, 3.81], [-13.335, 2.694, 3.81], [-9.525, 2.694, 3.81], [-5.715, 2.694, 3.81], [-1.891, 1.361, 5.728], [-13.342, 1.344, 5.744], [-9.51, 1.352, 5.741], [-5.736, 1.365, 5.73], [-0.022, -0.014, 5.706], [-11.41, 0.02, 5.666], [-7.606, -0.023, 5.713], [-3.823, 0.039, 5.653], [-3.823, 4.078, 7.5], [-11.403, 4.005, 7.576], [-7.61, 4.037, 7.669], [-0.025, 4.038, 7.69], [-13.347, 2.749, 7.594], [-2.01, 2.687, 7.649], [-5.65, 2.68, 7.676], [-9.476, 2.645, 7.698], [-11.271, 0.26, 9.088], [-7.708, 0.313, 9.242], [-0.011, 0.276, 9.3], [-3.88, 5.294, 9.546], [-13.252, 1.362, 9.525], [-1.967, 1.324, 9.561], [-5.74, 1.348, 9.595], [-9.551, 1.493, 9.709], [-3.923, 3.692, 10.485], [-2.521, 2.726, 11.322], [-5.447, 2.963, 11.322], [-12.694, 2.18, 11.556], [-11.809, 3.486, 12.754], [-6.608, 3.522, 12.785], [-11.792, 0.872, 12.784], [-4.115, 2.201, 12.84], [-14.268, 2.197, 12.815], [-1.633, 3.522, 12.832], [-9.206, 4.88, 12.8], [-1.632, 0.88, 12.843], [-14.305, 4.893, 12.834], [-9.216, 2.18, 12.848], [-6.653, 0.846, 12.86], [-4.135, 4.897, 12.926], [-10.859, 4.88, 13.726], [-8.36, 3.536, 13.738], [-8.338, 0.829, 13.753], [-0.716, 4.907, 13.777], [-0.734, 2.193, 13.808], [-10.867, 2.182, 13.779], [-3.255, 0.843, 13.837], [-5.789, 4.894, 13.816], [-13.433, 0.83, 13.813], [-13.44, 3.556, 13.811], [-5.814, 2.174, 13.849], [-3.274, 3.557, 13.864], [-9.99, 3.546, 14.731], [-10.008, 0.822, 14.739], [-15.085, 0.845, 14.776], [-7.459, 4.868, 14.762], [-7.463, 2.19, 14.768], [-15.08, 3.554, 14.776], [-12.52, 4.883, 14.761], [-2.355, 2.199, 14.814], [-2.37, 4.895, 14.807], [-12.531, 2.194, 14.775], [-4.927, 0.844, 14.821], [-4.917, 3.534, 14.821], [-7.462, 2.187, 16.759], [-7.466, 4.88, 16.755], [-9.997, 3.538, 16.733], [-12.544, 2.191, 16.756], [-10.014, 0.835, 16.736], [-12.542, 4.884, 16.749], [-15.084, 3.544, 16.768], [-2.371, 2.194, 16.797], [-15.091, 0.844, 16.769], [-2.387, 4.891, 16.794], [-4.918, 3.538, 16.801], [-4.932, 0.842, 16.801], [-7.464, 2.187, 18.771], [-7.463, 4.883, 18.769], [-10.008, 3.534, 18.745], [-12.558, 2.188, 18.766], [-10.011, 0.842, 18.748], [-12.556, 4.884, 18.761], [-15.095, 3.536, 18.78], [-2.396, 2.19, 18.805], [-15.097, 0.844, 18.78], [-2.395, 4.885, 18.803], [-4.926, 3.536, 18.807], [-4.929, 0.843, 18.807], [-6.586, 0.842, 19.759], [-6.586, 3.536, 19.756], [-9.125, 2.188, 19.727], [-11.666, 0.842, 19.728], [-9.124, 4.882, 19.726], [-11.666, 3.536, 19.725], [-14.207, 2.189, 19.747], [-1.507, 0.843, 19.769], [-14.207, 4.884, 19.744], [-1.506, 3.537, 19.767], [-4.047, 2.189, 19.78], [-4.046, 4.884, 19.779], [-5.708, 4.882, 20.743], [-5.709, 2.19, 20.743], [-8.249, 0.841, 20.712], [-10.777, 4.881, 20.691], [-8.247, 3.535, 20.706], [-10.778, 2.19, 20.695], [-13.317, 0.842, 20.712], [-0.615, 4.883, 20.728], [-13.314, 3.537, 20.709], [-0.617, 2.19, 20.737], [-3.159, 0.841, 20.754], [-3.158, 3.538, 20.748], [-8.242, 3.535, 22.715], [-8.263, 0.841, 22.723], [-10.79, 4.887, 22.697], [-13.315, 3.534, 22.708], [-10.783, 2.185, 22.702], [-13.333, 0.846, 22.718], [-0.632, 4.883, 22.737], [-3.174, 3.533, 22.757], [-0.645, 2.188, 22.749], [-3.18, 0.848, 22.768], [-5.713, 4.887, 22.752], [-5.715, 2.186, 22.755]]}}], "notes_on_the_results": {"notes": ["a negative interface energy may mean that the two crystals gain by reacting, or may come from where a free chemical potential was put in its range. The barrier is that of the arrangements found, and another search could give a different one", "the search could add or remove atoms at the chemical potentials given, as if from a reservoir, and the interface energy includes what that gained; had the two crystals been their only source, with pure elements left over, the same cells would give 1.75 J/m², or less if those elements reacted in turn", "the calculated gap is 0.2 to 0.4 eV narrower than the measured one"]}, "run_times": ["structure search with the learned potential PET-MAD, 2 runs (229 to 309 atoms): 1,291 to 1,455 s each on 16 vCPUs (AMD EPYC).", "r²SCAN relaxation in our DFT code (229 atoms): 828 s on 16 vCPUs (AMD EPYC).", "r²SCAN single point in our DFT code (229 atoms): 580 s on 60 vCPUs (AMD EPYC)."]}